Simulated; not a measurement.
{"formula": "BaBrCl", "space_group": "Pnma", "property": "refractive index and optical absorption", "method": {"name": "r²SCAN+rVV10 by independent particles, moved to HSE06's gap, without excitons, local fields, phonons or spin–orbit coupling", "program": "our DFT code", "known_error": "In our tests on 54 crystals with direct gaps over 1.2 eV, it missed the refractive index measured below the gap by 3% on average, while Abbe numbers were about a quarter too high, and absorption near the edge was often only half the measured."}, "notes": ["The onsets rest on HSE06's gap, which is too narrow in such halides, and leave out excitons, which lower a real edge and so take back part of that error. In our tests on five, that gap lay from 1.5 eV under the measured edge of absorption to 0.3 above it.", "The remaining notes are on the crystal's structure and ground state.", "A crystal with this formula and space group has been made, but this one began from another, predicted structure, and needn't have the same arrangement of atoms.", "Only estimates put some other structures of this formula higher, so one may still be lower. They rest partly on a stored DFT result in VASP's r²SCAN+rVV10, shifted by a fit to the scale of our DFT code's r²SCAN+rVV10, and partly on a structure that a learned potential relaxed, and DFT didn't.", "The gap of a halide in r²SCAN+rVV10 is typically 25 to 35% too narrow, by our tests."], "caution": "Some of these results are doubtful; see the notes after them.", "structure": {"cell": {"a": 8.132, "b": 4.796, "c": 9.482}, "sites": [["Ba", "4c", 0.2361, 0.25, 0.1223], ["Br", "4c", 0.4704, 0.25, 0.828], ["Cl", "4c", 0.3565, 0.25, 0.433]], "relaxed_in": "r²SCAN+rVV10", "starting_structure": "a calculated one from the Alexandria database"}, "values": {"refractive_index_at_long_wavelengths": 1.84, "electronic_permittivity": 3.38, "refractive_index_at_589_nm": 1.87, "birefringence_at_long_wavelengths": 0.007, "birefringence_at_589_nm": 0.008, "abbe_number": 39, "onset_of_direct_absorption_at_1_per_μm_eV": 6.26, "onset_above_band_gap_eV": 0.65, "onset_of_direct_absorption_at_10_per_μm_eV": 6.74, "direct_absorption_at_589_nm_per_μm": 0, "efficiency_of_an_ideal_solar_cell_0.5_μm_thick_by_direct_absorption_percent": 0.0}, "ground_state": {"method": "r²SCAN+rVV10", "program": "our DFT code", "energy_above_hull_meV_per_atom": 0, "magnetic_order": "none"}, "notes_on_the_results": {"notes": ["Every transition is moved up by 0.72 eV, which makes the least direct gap 5.61 eV, as in HSE06. That is also its band gap.", "The transition across r²SCAN+rVV10's least direct gap, at Γ, is forbidden or nearly so: its Kane energy 2|p|²/m is under 0.01 eV. The first transition at that point whose mean Kane energy is 1 eV or more lies 0.76 eV higher.", "Direct absorption that is under 1 per μm, but can still matter in a thick piece, begins at the least direct gap of 5.61 eV.", "Some polarisation reaches 1 per μm at 6.11 eV, and at 6.37 eV all of them do, a spread of 0.26 eV. By axis, it is first reached at 6.11 eV along a, 6.37 eV along b and 6.36 eV along c.", "Up to 13 eV, the mean ε₂, smoothed by 0.1 eV, has peaks of 7.1 at 8.3 eV and 3.4 at 10.9 eV.", "Spin–orbit coupling, which is left out, narrows the least direct gap by 0.13 eV, and may move the onsets by as much."]}, "run_times": {"this_property": ["Our DFT code, HSE06 single point with band energies (12 atoms, 16 k-points, bands at 4 k-points): 12 s on 16 vCPUs (Intel Xeon).", "Our DFT code, r²SCAN+rVV10 single point with independent-particle optics (12 atoms, 54 k-points, 133 bands, k·p interpolation between the k-points): 85 s on 4 vCPUs (Intel Xeon).", "Our DFT code, r²SCAN+rVV10 single point with independent-particle optics (12 atoms, 54 k-points, 1 k-point for the optics, 56 empty bands): 44 s on 4 vCPUs (Intel Xeon).", "Together these used 12 vCPU-minutes."]}}